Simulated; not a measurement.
{"formula": "As2SeS2", "space_group": "P2_1/c", "property": "phonon spectrum", "method": {"name": "harmonic phonons by finite displacements in r²SCAN+rVV10", "program": "The DFT code for the forces and phonopy 4.13 for the interpolation, with our own scripts for the force constants and sums", "known_error": "In our tests of r²SCAN on insulators without moments, the highest optical frequency at Γ, without any longitudinal shift, was typically 1.3% from the measured one (91 crystals) and the entropy at 298 K 1.2% (62), with nine in ten within about 6 and 4%, but one soft polar mode was 30% too low."}, "notes": ["The force constants are from frozen waves at 8 distinct wavevectors, on a superlattice that is at least 8 Å across.", "The LO–TO splitting is from Born charges and ε∞ found by perturbation theory with r²SCAN.", "The optical frequencies at Γ are without the shift of the longitudinal modes.", "The sums over the modes are given whether or not the crystal survives to each temperature, and leave out anharmonicity and thermal expansion.", "An instability between the calculated wavevectors could be missed, as could a weak one to a uniform strain.", "The Debye temperature is that of a Debye spectrum with the same mean frequency, and can lie far from the usual one, which rests on the sound waves.", "The dispersion's lines are in the reciprocal axes of the conventional cell, and run from Γ up to the wave that doubles the primitive cell. A point with * is interpolated, which is least sure for the lowest branches, and can make a real mode imaginary. At ζ = 0 the longitudinal modes have their shift for that direction. On a superlattice under 10 Å across, a low mode with * can be off by half or more, as one was in our test of HfVGe. Here the interpolation may well make the lowest modes too soft.", "Wavevectors q are in the reciprocal axes of the conventional cell.", "The remaining notes are on the crystal's structure and ground state.", "The gap in r²SCAN+rVV10 is typically 20 to 30% too narrow, by our tests."], "caution": "Some of these results are doubtful; see the notes after them.", "structure": {"cell": {"a": 4.483, "b": 9.459, "c": 11.922, "beta": 107.48}, "sites": [["As", "4e", 0.053, 0.1288, 0.2786], ["As", "4e", 0.288, 0.673, 0.9832], ["Se", "4e", 0.1803, 0.0825, 0.6633], ["S", "4e", 0.0603, 0.7044, 0.5987], ["S", "4e", 0.3688, 0.6313, 0.3831]], "relaxed_in": "r²SCAN+rVV10", "starting_structure": "a calculated one from the Materials Project"}, "values": {"has_imaginary_modes": false, "highest_frequency_cm-1": 376, "optical_frequencies_at_gamma_cm-1": [44, 49, 51, 62, 69, 70, 74, 74, 77, 85, 90, 90, 91, 92, 100, 101, 105, 106, 111, 123, 127, 131, 135, 138, 142, 148, 153, 159, 160, 163, 168, 187, 188, 212, 215, 219, 226, 241, 243, 256, 259, 291, 291, 325, 325, 333, 333, 334, 338, 352, 352, 354, 360, 367, 371, 371, 372], "highest_longitudinal_frequency_at_gamma_cm-1": 374, "frequencies_at_zone_boundary_cm-1": {"q = (0, 1/2, 0)": [28, 28, 42, 42, 51, 51, 52, 52, 70, 70, 80, 80, 84, 84, 88, 88, 99, 99, 106, 106, 109, 109, 118, 118, 136, 136, 145, 145, 149, 149, 158, 158, 166, 166, 187, 187, 216, 216, 229, 229, 249, 249, 253, 253, 291, 291, 327, 327, 331, 331, 338, 338, 352, 352, 360, 360, 369, 369, 371, 371], "q = (0, 0, 1/2)": [31, 31, 36, 36, 50, 50, 56, 56, 72, 72, 79, 79, 87, 87, 89, 89, 94, 94, 105, 105, 114, 114, 119, 119, 128, 128, 140, 140, 153, 153, 157, 157, 177, 177, 180, 180, 213, 213, 224, 224, 242, 242, 257, 257, 308, 308, 323, 323, 333, 333, 337, 337, 355, 355, 358, 358, 371, 371, 372, 372], "q = (1/2, 0, 0)": [33, 35, 42, 49, 51, 52, 54, 60, 61, 67, 70, 76, 82, 86, 86, 93, 94, 94, 95, 100, 106, 107, 116, 123, 123, 128, 136, 144, 147, 154, 155, 157, 174, 174, 178, 184, 211, 213, 216, 220, 242, 246, 255, 261, 296, 298, 314, 315, 331, 334, 335, 338, 350, 352, 352, 354, 369, 371, 372, 376], "q = (0, 1/2, 1/2)": [36, 36, 40, 40, 47, 47, 60, 60, 69, 69, 75, 75, 88, 88, 91, 91, 97, 97, 100, 100, 115, 115, 116, 116, 131, 131, 137, 137, 154, 154, 157, 157, 177, 177, 180, 180, 217, 217, 222, 222, 250, 250, 251, 251, 311, 311, 314, 314, 333, 333, 337, 337, 355, 355, 358, 358, 370, 370, 372, 372], "q = (1/2, 1/2, 0)": [38, 38, 46, 46, 51, 51, 52, 52, 63, 63, 71, 71, 86, 86, 89, 89, 92, 92, 97, 97, 110, 110, 117, 117, 128, 128, 144, 144, 148, 148, 153, 153, 173, 173, 181, 181, 214, 214, 218, 218, 250, 250, 253, 253, 297, 297, 314, 314, 332, 332, 338, 338, 350, 350, 353, 353, 370, 370, 374, 374], "q = (1/2, 1/2, 1/2)": [40, 40, 44, 44, 50, 50, 53, 53, 62, 62, 72, 72, 85, 85, 91, 91, 93, 93, 97, 97, 112, 112, 116, 116, 127, 127, 139, 139, 151, 151, 155, 155, 172, 172, 182, 182, 215, 215, 218, 218, 252, 252, 252, 252, 305, 305, 305, 305, 334, 334, 337, 337, 351, 351, 352, 352, 372, 372, 373, 373], "q = (1/2, 0, 1/2)": [43, 43, 45, 45, 48, 48, 54, 54, 66, 66, 74, 74, 79, 79, 88, 88, 96, 96, 97, 97, 111, 111, 115, 115, 126, 126, 140, 140, 151, 151, 156, 156, 173, 173, 182, 182, 212, 212, 218, 218, 244, 244, 258, 258, 304, 304, 307, 307, 334, 334, 336, 336, 351, 351, 352, 352, 371, 371, 374, 374]}, "dispersion_cm-1": {"(ζ, 0, 0)": {"ζ = 0": [0, 0, 0, 44, 49, 51, 62, 69, 70, 74, 74, 77, 85, 90, 90, 92, 92, 100, 101, 106, 106, 111, 123, 127, 131, 135, 138, 142, 148, 153, 159, 162, 163, 168, 188, 189, 212, 215, 219, 228, 241, 243, 256, 260, 291, 291, 325, 325, 333, 333, 334, 340, 352, 352, 353, 360, 371, 371, 372, 373], "ζ = 1/4*": [27, 31, 40, 40, 42, 45, 64, 65, 67, 69, 72, 79, 80, 86, 90, 92, 93, 94, 96, 104, 106, 108, 119, 126, 126, 133, 138, 143, 148, 153, 159, 159, 166, 172, 183, 186, 211, 214, 218, 224, 241, 245, 256, 261, 292, 296, 318, 320, 332, 334, 335, 339, 351, 352, 353, 358, 369, 371, 372, 375], "ζ = 1/2": [33, 35, 42, 49, 51, 52, 54, 60, 61, 67, 70, 76, 82, 86, 86, 93, 94, 94, 95, 100, 106, 107, 116, 123, 123, 128, 136, 144, 147, 154, 155, 157, 174, 174, 178, 184, 211, 213, 216, 220, 242, 246, 255, 261, 296, 298, 314, 315, 331, 334, 335, 338, 350, 352, 352, 354, 369, 371, 372, 376]}, "(0, ζ, 0)": {"ζ = 0": [0, 0, 0, 44, 49, 51, 62, 69, 70, 74, 74, 77, 85, 90, 91, 92, 95, 100, 101, 105, 106, 111, 123, 127, 131, 135, 138, 143, 148, 154, 160, 160, 163, 168, 187, 188, 212, 219, 226, 230, 242, 243, 256, 259, 291, 291, 325, 326, 333, 334, 336, 338, 352, 353, 360, 360, 367, 371, 371, 372], "ζ = 1/4*": [14, 23, 26, 41, 48, 52, 61, 65, 66, 73, 75, 77, 85, 89, 89, 93, 95, 98, 105, 105, 107, 110, 120, 123, 134, 136, 140, 144, 148, 152, 159, 159, 164, 167, 187, 187, 213, 218, 227, 230, 243, 247, 254, 257, 291, 291, 326, 327, 332, 333, 337, 338, 352, 353, 360, 361, 368, 370, 371, 372], "ζ = 1/2": [28, 28, 42, 42, 51, 51, 52, 52, 70, 70, 80, 80, 84, 84, 88, 88, 99, 99, 106, 106, 109, 109, 118, 118, 136, 136, 145, 145, 149, 149, 158, 158, 166, 166, 187, 187, 216, 216, 229, 229, 249, 249, 253, 253, 291, 291, 327, 327, 331, 331, 338, 338, 352, 352, 360, 360, 369, 369, 371, 371]}, "(0, 0, ζ)": {"ζ = 0": [0, 0, 0, 44, 49, 51, 62, 69, 70, 74, 74, 77, 85, 90, 90, 91, 92, 101, 103, 106, 107, 111, 123, 127, 131, 135, 138, 142, 148, 153, 159, 160, 163, 168, 187, 188, 212, 215, 219, 230, 241, 243, 256, 259, 291, 320, 325, 325, 333, 333, 334, 340, 352, 353, 359, 360, 370, 371, 371, 372], "ζ = 1/4*": [16, 19, 29, 42, 44, 53, 56, 67, 70, 72, 74, 82, 85, 89, 89, 90, 92, 98, 103, 108, 108, 114, 119, 125, 129, 132, 137, 143, 148, 153, 158, 161, 167, 173, 184, 186, 212, 214, 220, 228, 241, 243, 257, 258, 296, 319, 321, 326, 333, 334, 335, 339, 353, 354, 359, 360, 370, 371, 371, 372], "ζ = 1/2": [31, 31, 36, 36, 50, 50, 56, 56, 72, 72, 79, 79, 87, 87, 89, 89, 94, 94, 105, 105, 114, 114, 119, 119, 128, 128, 140, 140, 153, 153, 157, 157, 177, 177, 180, 180, 213, 213, 224, 224, 242, 242, 257, 257, 308, 308, 323, 323, 333, 333, 337, 337, 355, 355, 358, 358, 371, 371, 372, 372]}}, "density_of_states": {"bin_width_cm-1": 20, "percent_of_modes": [0, 4, 8, 8, 11, 8, 6, 8, 4, 3, 5, 2, 6, 0, 2, 4, 7, 7, 7]}, "mean_frequency_cm-1": 184, "mean_frequency_by_element_cm-1": {"As": 163, "Se": 136, "S": 230}, "debye_temperature_of_the_mean_frequency_K": 353, "widest_gap_cm-1": 29, "branch_groups": [{"branches": 36, "range_cm-1": [0, 189], "kinetic_energy_percent": {"As": 45, "S": 33, "Se": 23}}, {"branches": 4, "range_cm-1": [211, 230], "kinetic_energy_percent": {"Se": 54, "As": 44}}, {"branches": 4, "range_cm-1": [241, 261], "kinetic_energy_percent": {"As": 55, "Se": 40}}, {"branches": 8, "range_cm-1": [290, 342], "kinetic_energy_percent": {"S": 75, "As": 24}}, {"branches": 4, "range_cm-1": [350, 361], "kinetic_energy_percent": {"S": 74, "As": 26}}, {"branches": 4, "range_cm-1": [367, 376], "kinetic_energy_percent": {"S": 74, "As": 25}}], "zero_point_energy_meV_per_atom": 34.3, "vibrational_free_energy_meV_per_atom": {"50 K": 33, "100 K": 29, "200 K": 8, "298 K": -23, "600 K": -159, "1000 K": -400}, "vibrational_entropy_J_per_K_mol_atoms": {"50 K": 5.2, "100 K": 13.1, "200 K": 25.7, "298 K": 34.5, "600 K": 51.1, "1000 K": 63.7}, "isochoric_heat_capacity_J_per_K_mol_atoms": {"50 K": 8.1, "100 K": 14.9, "200 K": 20.9, "298 K": 22.9, "600 K": 24.4, "1000 K": 24.7}, "isochoric_specific_heat_at_298_K_J_per_g_K": 0.391, "mean_on_site_force_constant_N_per_m": {"As": 162, "Se": 113, "S": 126}, "rms_displacement_along_one_axis_at_298_K_Å": null, "rms_displacement_along_one_axis_at_0_K_Å": null, "rms_displacement_by_axis_at_298_K_Å": null}, "ground_state": {"method": "r²SCAN+rVV10", "program": "dft", "energy_above_hull_meV_per_atom": 20, "magnetic_order": "none"}, "notes_on_the_results": {"notes": ["No mode is imaginary at the wavevectors that were calculated. Between them the interpolation dips to 4i cm⁻¹ in a few modes, which is probably its own error.", "The zone's boundary is listed only where a wave doubles the cell. The softest mode there has 51% of its kinetic energy on As, 29% on Se and 20% on S, and moves the atoms mostly along a.", "The displacements are unsettled and may be far off, and the sums at 50 to 200 K are less sure than the rest, since they rest on the longest waves, which the interpolation makes too soft.", "The remaining notes are on the crystal's structure and ground state.", "The crystal's relaxation moved far from the starting structure.", "The crystal lies 20 meV per atom above another structure of this formula, one from our own calculations in space group P2_1/c too but with its atoms arranged differently."]}, "run_times": {"this_property": ["r²SCAN+rVV10 single point, 139 runs: from 12 s (20 atoms, 48 k-points) to 45 s (40 atoms, 24 k-points) on 16 vCPUs, summing to 64 min.", "r²SCAN DFPT permittivity and Born charges with their ground state (20 atoms, 48 k-points, further k-points of its own for the field's response): 2.2 min on 16 vCPUs (AMD EPYC).", "phonopy, phonon spectrum and thermal properties from given force constants (20 atoms): 5 s on 4 vCPUs (AMD EPYC).", "phonopy, phonon density of states from given force constants (20 atoms): 3 s on 4 vCPUs (AMD EPYC).", "phonopy, phonon dispersion from given force constants (20 atoms): 2 s on 4 vCPUs (AMD EPYC).", "Together these used 18 vCPU-hours."]}}